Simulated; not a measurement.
{"formula": "BaU2Te5", "space_group": "I4/mcm", "property": "magnetic ordering temperature, exchange couplings and magnons", "method": {"name": "r²SCAN+rVV10 fit to collinear orders' energies, with a classical Monte Carlo", "program": "The DFT code and UppASD 6.0.2", "known_error": "Our tests had too few crystals with such spins to give its error."}, "notes": ["These values belong to the calculated collinear order, which may well not be the real one, and another order would have others.", "The couplings are from the energies of collinear orders, with the relaxed crystal held. 10 runs were made, in cells of up to 32 atoms. The k-meshes have 18 to 36 points.", "The Curie–Weiss temperature is much rougher than an ordering temperature, and can have the wrong sign where couplings compete.", "With the same couplings, quantum spins S would have mean-field and Curie–Weiss temperatures (S + 1)/S times as large as these classical ones.", "The remaining notes are on the crystal's structure and ground state.", "A partly filled 5f shell has several states in r²SCAN, and a calculation can end in one that is up to 0.1 eV per atom above the lowest, with another gap and another ranking of the magnetic orders.", "The ground state's moments on uranium are the spins alone, without the orbital moments that spin–orbit coupling brings. The real moments on uranium, and their order, may be quite different, or they may vanish.", "The ground state's two gaps alone don't show whether spin–orbit coupling has inverted the bands.", "r²SCAN+rVV10 can choose the wrong magnetic order, or give one to a crystal that really has none."], "caution": "Some of these results are doubtful; see the notes after them.", "values": {"neel_temperature_K": null}, "structure": {"cell": {"a": 8.405, "c": 14.757}, "sites": [["Ba", "4a", 0, 0, 0.25], ["U", "8h", 0.1547, 0.6547, 0], ["Te", "4c", 0, 0, 0], ["Te", "16l", 0.1482, 0.6482, 0.3641]], "relaxed_in": "r²SCAN+rVV10", "starting_structure": "a calculated one from the Materials Project"}, "ground_state": {"method": "r²SCAN+rVV10", "program": "dft", "energy_above_hull_meV_per_atom": 19, "magnetic_order": "antiferromagnetic", "kind_of_order_is_decided_in_this_method": false}, "notes_on_the_results": {"notes": ["Because of the f moments of U, none of the figures below is given as a value.", "They are fitted to E = −Σ J e·e over pairs of unit vectors, so a positive J favours parallel spins. There are 4 couplings, out to 7.7 Å, which take in those of longer bonds. Of the couplings, 2 are too small to tell from none, and taken as none. The fit misses the energies by 1.9 meV per spin, where those energies span 52 meV per spin. So large a misfit could hide weak couplings that matter, so the results are rough. The spins are U 2.0 μB, by the orders' net moments. Spin–orbit coupling is left out, and the functional describes the f moments of U badly, so what follows may be far from the truth.", "The chief couplings in meV, each with the first atom's number of such neighbours and how their spins lie: U–U −1.3 (4 at 4.50 Å, opposed), +23.5 (2 at 6.36 Å, parallel).", "All of one atom's couplings add up to: U +52.1 meV. In such a sum each counts as positive where it favours this order. In the model, parallel spins lie 5.1 meV per spin above this order, with the structure held.", "In the model this order is stable against every small turn, so no spiral, canting or other order lies lower.", "In a classical Monte Carlo (UppASD) it orders at 78 K, against 201 K in mean field. In one direction its order has next to no stiffness, since its layers or chains are hardly coupled or since couplings cancel, and a lone layer or chain of such spins never quite orders. So the Monte Carlo's figure is only an estimate: the temperature at which the order spreads across the finite sample that was simulated, or across one of its layers. Whether and where the real crystal orders would depend on its anisotropy and on quantum fluctuations, which are left out. The Curie–Weiss temperature is +162 K for these classical spins.", "Magnons, by UppASD's linear spin-wave theory without anisotropy: their band is 98 meV wide, and long waves travel at 10 km/s in the fastest direction. The long waves' speed in the slowest direction couldn't be settled.", "The remaining notes are on the crystal's structure and ground state.", "In r²SCAN+rVV10, a gap as narrow as this crystal's is often half the real one, or less."]}, "run_times": {"this_property": ["r²SCAN+rVV10 single point, 9 runs (spin-polarised): from 21 s (16 atoms, 36 k-points) to 48 s (32 atoms, 18 k-points) on 16 vCPUs (AMD EPYC), summing to 4.9 min.", "r²SCAN+rVV10 single point (16 atoms, 36 k-points, spin-polarised): 32 s on 4 vCPUs (AMD EPYC).", "UppASD, classical Heisenberg Monte Carlo temperature scan with the model's ground state and spin waves (4 spins and 12 couplings per cell, supercells of some thousands of spins): 45 s on 16 vCPUs (AMD EPYC).", "Together these used 92 vCPU-minutes."]}}